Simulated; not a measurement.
{"material": "amorphous In₂Ga₂ZnO₇", "nominal_atomic_percent": {"Ga": 16.67, "In": 16.67, "O": 58.33, "Zn": 8.33}, "how_its_cells_were_made": "The learned potential PET-MAD-S 1.6 cooled 6 melts of about 102 atoms (starting temperature 3100 to 3500 K) at 69 to 77 K/ps, with its pressure corrected to DFT's, to 45% of their starting temperature, and then to 300 K in a few ps. VASP, in r²SCAN+rVV10 without spin, then relaxed each glass's atoms and volume at 0 K. Springs kept the hot anions from pairing. So fast a quench leaves more disorder than a real glass has, and the composition may really crystallise or unmix.", "cell": "Number 1 of 6. One cell's values scatter about the glass's.", "atoms_in_the_cell": {"Ga": 17, "In": 17, "O": 59, "Zn": 8}, "structure": {"method": "A learned potential's quench, last relaxed in r²SCAN+rVV10 by our DFT code.", "cubic_cell_side_angstrom": 10.861, "positions_angstrom": {"Ga": [[6.98, 1.65, 0.18], [3.04, 4.91, 1.67], [6.64, 5.2, 4.14], [7.43, 5.28, 8.87], [2.94, 0.51, 6.25], [3.81, 6.15, 9.15], [0.41, 1.57, 8.24], [1.25, 4.36, 9.67], [3.58, 8.33, 6.7], [5.09, 3.04, 2.57], [3.74, 8.29, 0.49], [9.61, 10.71, 10.24], [8.12, 2.92, 3.0], [5.04, 3.44, 9.05], [2.58, 1.77, 3.59], [6.93, 7.86, 2.75], [8.7, 4.47, 6.09]], "In": [[1.59, 9.3, 9.04], [4.53, 0.17, 9.26], [5.65, 2.08, 5.61], [1.15, 9.26, 4.72], [6.69, 9.13, 10.23], [0.83, 6.4, 7.04], [8.04, 10.65, 4.69], [9.29, 5.41, 1.64], [9.62, 7.11, 9.62], [10.59, 1.64, 2.29], [5.43, 10.72, 2.46], [9.48, 8.86, 1.81], [7.99, 1.9, 8.2], [6.13, 5.64, 0.65], [2.41, 1.99, 0.12], [1.1, 4.48, 4.24], [3.03, 3.54, 6.76]], "O": [[5.99, 0.33, 4.38], [4.74, 4.25, 1.25], [10.3, 7.04, 0.72], [0.76, 2.58, 9.71], [9.0, 1.32, 3.61], [7.55, 9.61, 2.77], [7.91, 3.57, 4.7], [9.89, 2.11, 7.19], [0.13, 5.53, 8.88], [5.05, 3.39, 7.23], [1.9, 1.77, 7.21], [2.87, 8.02, 5.05], [5.74, 6.85, 3.68], [4.11, 1.51, 2.42], [8.63, 1.36, 10.2], [2.97, 4.49, 8.79], [6.68, 10.68, 8.81], [10.86, 5.73, 3.05], [5.37, 8.37, 6.85], [10.26, 10.43, 5.38], [2.7, 3.69, 3.07], [3.94, 6.48, 0.08], [6.69, 2.87, 9.68], [8.01, 4.04, 7.7], [7.33, 4.9, 2.4], [6.74, 2.23, 1.95], [4.2, 2.15, 10.0], [1.67, 1.1, 1.87], [2.73, 6.5, 2.46], [10.78, 10.75, 8.84], [7.33, 1.13, 6.41], [7.87, 7.02, 8.39], [3.54, 2.15, 5.24], [6.05, 0.07, 0.47], [2.54, 0.06, 10.07], [10.36, 5.07, 5.76], [8.79, 9.06, 10.5], [5.42, 3.79, 4.2], [5.56, 5.3, 9.26], [0.58, 8.89, 2.72], [7.95, 9.17, 6.2], [10.33, 10.71, 1.09], [4.19, 9.03, 2.13], [1.89, 8.51, 0.19], [8.67, 7.24, 2.94], [2.79, 7.23, 8.05], [2.15, 5.15, 5.93], [6.53, 7.66, 0.93], [0.7, 2.37, 4.15], [2.36, 0.06, 4.52], [10.82, 8.15, 8.24], [7.7, 6.02, 5.49], [10.84, 7.74, 5.62], [2.35, 9.72, 7.1], [1.85, 4.14, 0.52], [4.63, 8.93, 9.84], [4.58, 0.45, 7.13], [9.51, 3.33, 1.83], [8.12, 5.47, 10.59]], "Zn": [[7.05, 7.47, 6.59], [9.82, 9.09, 6.8], [9.72, 6.64, 4.5], [1.49, 10.07, 1.32], [6.27, 10.18, 6.95], [1.04, 7.12, 1.89], [3.91, 7.58, 3.54], [10.38, 1.51, 5.41]]}}, "density": {"method": "The volume that VASP's r²SCAN+rVV10 gave after the learned potential's quench.", "known_error": "It was 4% from the measured density (root mean square) in 45 oxide glasses and dense films.", "g_per_cm3": 5.97}, "thermal_conductivity": {"method": "Calculated by the harmonic theory of Allen and Feldman, in r²SCAN+rVV10 without spin, by our plane-wave PAW DFT code. That relaxed the cell's atoms again at its volume, to 0.003 eV/Å, and found its force constants by perturbation theory, at 500 eV and Γ. They were interpolated to 4×4×4 wavevectors, with the long-ranged forces of the Born charges. A mode's diffusivity sums its couplings to the others by the heat flux, and we gave that sum's delta function a Gaussian's standard deviation of 0.98 meV, which is four spacings of the lower half of the modes. The modes have Bose–Einstein statistics, and the structure is frozen at every temperature. Anharmonicity, the long free paths of sound waves, any electrons' heat and a film's interfaces are left out.", "known_error": "It usually reads low, and it failed its check on films. For about 55 bulk oxide glasses at room temperature, it gave a median 0.8 of the measured value, and 0.65 to 1.1 for eight in ten. About a quarter of those were measured as diffusivities, which we multiplied by our own heat capacities. For 19 oxide and nitride films the median was 0.8 too, but that range was 0.5 to 1.6, and it predicted the changes between one laboratory's films no better than assuming none. In–Zn and In–Ga–Zn oxides read 0.45 to 0.75, and no oxide of Hf or Zr could be checked. Other temperatures are nearly unchecked, and the cold values can be much lower still, as Si₃N₄'s was at 100 K.", "at_300_k_w_per_m_k": 0.792, "along_x_y_and_z_at_300_k_w_per_m_k": [0.787, 0.803, 0.786], "by_temperature_w_per_m_k": {"100 K": 0.454, "150 K": 0.594, "200 K": 0.686, "250 K": 0.749, "300 K": 0.792, "400 K": 0.844, "500 K": 0.872, "600 K": 0.888}}, "dielectric_response": {"method": "Perturbation theory in r²SCAN+rVV10 by our DFT code, on a shifted 2×2×2 mesh, with the ions' part from the harmonic modes at Γ. One soft mode can dominate that part in a cell.", "known_error": "These weren't themselves checked against measurements. In 356 oxide cells both constants were a median 2% above those of a method in VASP, whose static constant erred by about 25% against measured oxides. That one was 1.6 to 1.8 times too high for five of nine films with much La or Zr, and only 0.4 to 0.6 of the four highest measured constants, those of Nb₂O₅, SrTa₂O₆, LaLuO₃ and a bismuth borate.", "electronic_dielectric_constant": 4.03, "static_dielectric_constant": 14.6, "mean_born_charges_e": {"Ga": 2.88, "In": 3.24, "O": -2.05, "Zn": 2.13}}, "run_times": ["r²SCAN+rVV10 relaxation, perturbation theory with a field and Allen–Feldman sums in our DFT code (101 atoms): 691 s on 16 vCPUs (AMD EPYC)."]}